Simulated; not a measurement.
{"formula": "ScCuAl4", "space_group": "Cmcm", "property": "relaxed structure and formation energy", "method": {"name": "r²SCAN", "program": "dft", "known_error": "On alloys and other crystals with few anions or none in our tests, it missed measured formation enthalpies by 0.05 eV per atom and volumes by 1.5% on average. Its competing phases and elements may have used any of our builds. Put on one zero, their energies agreed within 0.13 meV per atom in nine of ten, but about one magnetic run in fifty ended in another state."}, "notes": ["A learned potential took the relaxation's first steps, and DFT finished it. No distortion of lower symmetry was looked for, except any that an order of spins or orbitals brings, so the crystal may be unstable against one.", "The hull is built from a list of measured and predicted phases of these elements, in the same method. Most of those were relaxed by a learned potential and then loosely by DFT, which in a few left the potential's cell as it was.", "In our tests the cohesive energies of 22 transition metals missed by 0.4 eV per atom on average, and a compound carries its elements' errors in proportion.", "The states at the Fermi level are averaged over about 0.1 eV.", "A label such as Al1 counts that element's sites, in the structure's order.", "The formation energy is relative to hcp Sc (ferromagnetic in r²SCAN, unlike the real metal; the moments lower that metal by about 40 meV per Sc atom), fcc Cu and fcc Al.", "Our list of phases has no other structure of this formula, so none was compared."], "values": {"formation_energy_eV_per_atom": -0.34, "energy_above_hull_meV_per_atom": 71, "cohesive_energy_eV_per_atom": 4.05, "band_gap_eV": 0.0, "states_at_fermi_level_per_eV_per_atom": 0.35, "unenhanced_sommerfeld_coefficient_mJ_per_K2_per_mol_of_atoms": 0.82, "density_g_per_cm3": 3.65, "volume_Å3_per_atom": 16.42, "magnetic_order": "none", "dimensions_of_bonding": 3, "is_polar": false, "nearest_neighbours_Å": {"Cu–Al": 2.38, "Al–Al": 2.61, "Sc–Al": 2.85}, "neighbours": {"Sc": "13 Al at 2.85 to 3.38 Å and 2 Cu at 3.01 Å", "Cu": "7 Al (2 at 2.38, 1 at 2.40 and 4 at 2.49 Å) and 2 Sc at 3.01 Å", "Al1": "8 Al (2 at 2.76, 4 at 2.80 and 2 at 3.32 Å) and 4 Sc at 3.12 Å [distorted cuboctahedron]", "Al2": "1 Cu at 2.40 Å, 8 Al (4 at 2.80 and 4 at 2.88 Å) and 3 Sc (1 at 2.85 and 2 at 3.38 Å) [distorted cuboctahedron]", "Al3": "3 Cu (1 at 2.38 and 2 at 2.49 Å), 6 Al at 2.61 to 2.93 Å and 3 Sc (2 at 2.99 and 1 at 3.30 Å) [distorted cuboctahedron]"}, "shortest_distances_of_other_pairs_Å": {"Cu–Cu": 3.89, "Sc–Sc": 3.95}, "lowest_mixture_of_other_formulas": [{"formula": "ScAl3", "space_group": "Pm-3m", "share_of_atoms": 0.556, "formation_energy_eV_per_atom": -0.481, "structure_is_from": "the Materials Project"}, {"formula": "ScCu5Al7", "space_group": "Imm2", "share_of_atoms": 0.361, "formation_energy_eV_per_atom": -0.349, "structure_is_by_analogy": true}, {"formula": "CuAl2", "space_group": "Fm-3m", "share_of_atoms": 0.083, "formation_energy_eV_per_atom": -0.211, "structure_is_from": "the Materials Project"}], "energy_above_that_mixture_meV_per_atom": 71}, "structure": {"cell": {"a": 3.954, "b": 15.028, "c": 6.631}, "sites": [["Sc", "4c", 0, 0.3837, 0.25], ["Cu", "4c", 0, 0.7328, 0.25], ["Al", "4a", 0, 0, 0], ["Al", "4c", 0, 0.5732, 0.25], ["Al", "8f", 0, 0.1821, 0.0528]], "relaxed_in": "r²SCAN", "before_relaxation": {"source": "a calculated one from the Alexandria database", "space_group": "Cmcm", "cell": {"a": 3.962, "b": 15.097, "c": 6.734}, "sites": [["Sc", "4c", 0, 0.3836, 0.25], ["Cu", "4c", 0, 0.7322, 0.25], ["Al", "4a", 0, 0, 0], ["Al", "4c", 0, 0.5715, 0.25], ["Al", "8f", 0, 0.1816, 0.0522]]}}, "notes_on_the_results": {"notes": ["No lower state came from starting with parallel or opposed spins."]}, "run_times": {"relaxation_and_ground_state": ["The learned potential PET-MAD, first guess at the structure, which DFT may not use (12 atoms): 13 s on 4 vCPUs (AMD EPYC).", "r²SCAN single point, 8 runs (12 atoms): from 9 s (192 k-points, light settings) to 24 s (162 k-points, spin-polarised, light settings) on 4 vCPUs (AMD EPYC), summing to 2.0 min.", "r²SCAN single point, 5 runs: from 8 s (12 atoms, 480 k-points) to 19 s (24 atoms, 96 k-points, spin-polarised, light settings) on 16 vCPUs (AMD EPYC), summing to 68 s.", "r²SCAN relaxation, 2 runs (12 atoms, 5 steps): 9 s (240 k-points) and 13 s (480 k-points) on 16 vCPUs (AMD EPYC).", "r²SCAN single point with band energies (12 atoms, 240 k-points, bands at 217 k-points): 10 s on 16 vCPUs (AMD EPYC).", "Together these used 36 vCPU-minutes."]}}